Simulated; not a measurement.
{"formula": "BaAg2Au3", "space_group": "Cmcm", "property": "optical response and colour of a metal", "method": {"name": "r²SCAN", "program": "dft", "known_error": "In our tests on 21 metals, its reflectance near 633 nm missed the measured one by 4 percentage points in the median, but by 19 to 28 in copper, TiN and AuAl₂, and in an earlier test by 38 in VN."}, "notes": ["The spectrum is that of independent particles, without local fields or spin–orbit coupling. The free electrons' damping isn't calculated, but taken as 0.1 eV. The transitions between bands are smeared by 0.1 eV, and their lifetimes, which would smooth peaks and dips, are left out.", "A reflectance is a flat surface's at normal incidence, and the colour is that of its mirror reflection in daylight. They and ε are means over polarisations. The film is free-standing and has that mean ε, and the sunlight is AM1.5G. The sphere is far smaller than the wavelength, and a value for a range is a mean over photon energy.", "r²SCAN puts the filled d bands of Ag and Au too high, so any transitions from them begin too low, in a true metal by some tenths of an eV.", "The lowest plasmon is taken as the first energy at which ε₁ rises through zero with an ε₂ under 2, or under 5 if that zero is sharp."], "values": {"unscreened_plasma_energy_of_free_electrons_eV": 3.75, "least_unscreened_plasma_energy_over_polarisations_eV": 3.25, "polarisation_of_plasmon_and_onset": "along b", "lowest_plasmon_eV": null, "interband_onset_eV": null, "reflectance_percent": {"450 nm": 51, "550 nm": 61, "633 nm": 61, "650 nm": 61}, "permittivity_at_633_nm": {"ε1": -7.0, "ε2": 18}, "interband_ε2": {"0.5 eV": 37, "0.75 eV": 24, "1 eV": 30, "1.25 eV": 29, "1.5 eV": 26, "2 eV": 18, "3 eV": 6.7, "5 eV": 5.0}, "plasmonic_quality_−ε1/ε2_at_633_nm": 0.38, "colour_CIELAB": {"L*": 82, "a*": -3, "b*": 8, "C*": 8}, "sunlight_absorbed_by_an_opaque_piece_percent": 41, "daylight_through_a_10_nm_film_percent": 31, "width_of_hyperbolic_range_eV": 0.0, "absorption_of_a_small_sphere_in_water_um2_per_um3": {"400 to 700 nm": 27, "700 to 1350 nm": 5.0}, "mean_interband_ε2_from_800_to_2500_nm": 28}, "structure": {"cell": {"a": 10.898, "b": 9.426, "c": 5.545}, "sites": [["Ba", "4c", 0, 0.206, 0.25], ["Ag", "8e", 0.2775, 0, 0], ["Au", "4c", 0, 0.5669, 0.25], ["Au", "8g", 0.1896, 0.7666, 0.25]], "relaxed_in": "r²SCAN", "starting_structure": "a calculated one from the Alexandria database"}, "ground_state": {"method": "r²SCAN", "program": "dft", "energy_above_hull_meV_per_atom": 39, "magnetic_order": "none"}, "notes_on_the_results": {"notes": ["The free electrons' plasma energy is 3.75 eV (3.2 along a, 4.4 along b and 3.5 along c). The plasmon is given for light polarised along b, where the crystal conducts best. That polarisation's ε₁ first rises through zero at 6.39 eV, but with an ε₂ of 2.6 that is too damped to count as a plasmon. With such a loss a zero counts only if its width is under a fifth of its energy, and this one's width is 5.38 eV. That polarisation has no plasmon up to 21 eV. By axis, the lowest plasmons are: none under 8 eV (a zero at 0.90 eV is too damped) along a, none under 8 eV (a zero at 6.39 eV is too damped) along b and 7.28 eV (a zero at 0.70 eV is too damped) along c.", "Up to 8 eV, the mean ε₂ of the transitions between bands has a local peak of 33 at 1.1 eV. For light polarised along b, the ε₂ of the transitions between bands is already over 1 at 0.3 eV, the lowest energy that is looked at, so no onset is given.", "At 633 nm, by axis, ε is −1.4 + 17i along a, −11 + 15i along b and −8.6 + 24i along c. Depending on the polarisation, it reflects 52% along a, 67% along b and 64% along c, a contrast of 14 points by the unrounded values.", "The absorption of a small sphere of it in water has no strong, clear peak between 0.5 and 5 eV, but rises to 89 μm² per μm³ by 5 eV. The sphere's plasmon needs ε₁ near −3.5 and a small ε₂.", "From 3.51 eV to 4.71 eV, ε₁ is negative for one polarisation and positive for another, and that is the widest of several such stretches. But to count as hyperbolic it has to be larger in size than ε₂ in both, and no such range is 0.05 eV wide. Within that stretch it comes nearest at 4.20 eV, where ε is 1.6 + 5.7i along a, −0.65 + 5.2i along b and −1.8 + 5.9i along c."]}, "run_times": {"this_property": ["r²SCAN single point with independent-particle optics (12 atoms, 200 k-points, 100-point k-mesh for the optics, 196 bands, k·p interpolation between the k-points): 2.4 min on 4 vCPUs (AMD EPYC)."]}}